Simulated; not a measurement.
{"series": "Loss of Cl from WClₙ(OH)₆₋ₙ as a radical, in the gas", "what_changes": "the number of Cl ligands, n", "about": "These values are gathered from the members' own records, and the series may have further members that aren't given here. A pair of members is compared in the methods that have both. The methods disagree on it if two put it in opposite orders, each by more than any stated margin, and it's otherwise too close to tell if one is within that margin. Signs are counted likewise. A percentage is null where the mean size is within the margin. Agreement between methods doesn't show that they're right.", "quantities": [{"quantity": "the reaction's enthalpy at 298 K, in kJ/mol", "methods_and_checks": ["Single points, in Gaussian bases, on PBE0-D3(BJ) structures, with shared vibrational and spin–orbit terms. CCSD(T) is in a triple-zeta basis, with MP2's correction to quadruple zeta. A member may never have been made. The check that follows covers only the members that are marked as within it. On 30 measured transition metals' bond enthalpies (nearly all to F, Cl or methyl, and none of them to Zr or Hf), ωB97M-V is off by a mean of 18 kJ/mol (4.8%), and passes the marks that were set beforehand."], "members": [{"member": "WCl(OH)5", "note": "It's within the check.", "ωB97M-V": 266.4, "PBE0-D3(BJ)": 280.6, "r²SCAN-D4": 309.1, "ωB97M(2)": 278.5, "CCSD(T)": 270.3}, {"member": "WCl2(OH)4", "note": "It's within the check.", "ωB97M-V": 245.1, "PBE0-D3(BJ)": 262.4, "r²SCAN-D4": 290.5, "ωB97M(2)": 261.4, "CCSD(T)": 254.1}, {"member": "WCl3(OH)3", "note": "It's within the check.", "ωB97M-V": 223.5, "PBE0-D3(BJ)": 243.5, "r²SCAN-D4": 271.0, "ωB97M(2)": 242.3, "CCSD(T)": 235.0}, {"member": "WCl4(OH)2", "note": "It's within the check.", "ωB97M-V": 204.0, "PBE0-D3(BJ)": 228.6, "r²SCAN-D4": 256.7, "ωB97M(2)": 224.7, "CCSD(T)": 218.2}, {"member": "WCl5(OH)", "note": "It's within the check.", "ωB97M-V": 185.0, "PBE0-D3(BJ)": 211.5, "r²SCAN-D4": 238.5, "ωB97M(2)": 206.4, "CCSD(T)": 198.2}, {"member": "WCl6", "note": "It's within the check. WCl5 has a degenerate ground state, whose spin–orbit lowering (about 13 kJ/mol to first order) is treated only roughly, and may be missed in part or wholly. Every method shares that error.", "ωB97M-V": 183.1, "PBE0-D3(BJ)": 213.6, "r²SCAN-D4": 241.0, "ωB97M(2)": 205.3, "CCSD(T)": 196.3}], "agreement": {"margin": 4.0, "all methods": {"on_each_member's_sign": {"agree": 6, "disagree": 0}, "on_each_pair's_order": {"agree": 14, "disagree": 0, "too_close_to_tell": 1}}, "PBE0-D3(BJ) against ωB97M-V": {"on_each_member's_sign": {"agree": 6, "disagree": 0}, "on_each_pair's_order": {"agree": 14, "disagree": 0, "too_close_to_tell": 1}, "mean_difference": 22.2, "mean_absolute_difference_as_percent_of_the_mean_size": 10.2, "mean_absolute_difference_in_changes_between_members_as_percent_of_their_mean_size": 18.4}, "r²SCAN-D4 against ωB97M-V": {"on_each_member's_sign": {"agree": 6, "disagree": 0}, "on_each_pair's_order": {"agree": 14, "disagree": 0, "too_close_to_tell": 1}, "mean_difference": 50.0, "mean_absolute_difference_as_percent_of_the_mean_size": 22.9, "mean_absolute_difference_in_changes_between_members_as_percent_of_their_mean_size": 17.1}, "ωB97M(2) against ωB97M-V": {"on_each_member's_sign": {"agree": 6, "disagree": 0}, "on_each_pair's_order": {"agree": 14, "disagree": 0, "too_close_to_tell": 1}, "mean_difference": 18.6, "mean_absolute_difference_as_percent_of_the_mean_size": 8.5, "mean_absolute_difference_in_changes_between_members_as_percent_of_their_mean_size": 11.0}, "CCSD(T) against ωB97M-V": {"on_each_member's_sign": {"agree": 6, "disagree": 0}, "on_each_pair's_order": {"agree": 14, "disagree": 0, "too_close_to_tell": 1}, "mean_difference": 10.8, "mean_absolute_difference_as_percent_of_the_mean_size": 5.0, "mean_absolute_difference_in_changes_between_members_as_percent_of_their_mean_size": 10.7}}}, {"quantity": "the length of the bond that breaks, in Å", "methods_and_checks": ["Relaxed in PBE0-D3(BJ), in the DFT code. On 33 measured gas-phase bond lengths, PBE0-D3(BJ) is off by a mean of 0.009 Å (0.5%), and passes the marks that were set beforehand."], "members": [{"member": "WCl(OH)5", "PBE0-D3(BJ)": 2.43}, {"member": "WCl2(OH)4", "PBE0-D3(BJ)": 2.403}, {"member": "WCl3(OH)3", "PBE0-D3(BJ)": 2.388}, {"member": "WCl4(OH)2", "PBE0-D3(BJ)": 2.386}, {"member": "WCl5(OH)", "PBE0-D3(BJ)": 2.328}, {"member": "WCl6", "PBE0-D3(BJ)": 2.283}]}]}